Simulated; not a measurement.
{"formula": "AgBSe2", "space_group": "C2/m", "property": "infrared spectrum", "method": {"name": "r²SCAN+rVV10, from the harmonic vibrations at Γ and the Born charges, with the response to a field in r²SCAN", "program": "dft", "known_error": "In our tests of r²SCAN on 200 measured infrared and Raman lines of 41 crystals, half of the frequencies were within 1.6% and nine in ten within 7%, soft ones worst, but no intensity was compared with a measurement."}, "notes": ["By symmetry, the optical modes are 5Ag + 4Bg, seen in Raman spectra alone; and 5Au + 7Bu, seen in infrared spectra alone.", "Only a few kinds of bond are examined in naming a mode's motion, so it may also stretch others.", "The lines are at their harmonic, transverse frequencies. Stability away from Γ wasn't calculated. Intensities are areas, averaged over directions and for a mole of the formula as it's written. A relative one has the largest as 100, and is null where symmetry forbids the line. Brackets give the direction of the field that is absorbed. Only the main shares of the kinetic energy are given.", "The remaining notes are on the crystal's structure and ground state.", "r²SCAN+rVV10 puts Cu's and Ag's filled d levels too high, so such a compound's gap is typically 0.6 to 1.1 eV too narrow, and can close."], "caution": "The crystal's structure or ground state is in some doubt; see the notes after the results.", "structure": {"cell": {"a": 11.867, "b": 8.044, "c": 4.133, "beta": 102.74}, "sites": [["Ag", "4e", 0.25, 0.25, 0], ["B", "4i", 0.0965, 0, 0.4394], ["Se", "4h", 0, 0.1937, 0.5], ["Se", "4i", 0.2532, 0, 0.3834]], "relaxed_in": "r²SCAN+rVV10", "starting_structure": "a calculated one from the Alexandria database"}, "values": {"infrared_active_lines": 12, "strongest_line_cm-1": 771, "its_intensity_km_per_mol": 936, "total_intensity_km_per_mol": 1051, "highest_polar_longitudinal_frequency_cm-1": 819, "lines": [{"frequency_cm-1": 24, "symmetry": "Au (∥ b)", "relative_intensity": 0, "raman_active": false, "kinetic_energy": "Ag 88%"}, {"frequency_cm-1": 28, "symmetry": "Au (∥ b)", "relative_intensity": 0, "raman_active": false, "kinetic_energy": "Ag 96%"}, {"frequency_cm-1": 31, "symmetry": "Bu (⊥ b)", "relative_intensity": 0, "raman_active": false, "kinetic_energy": "Ag 56%, Se 40%"}, {"frequency_cm-1": 32, "symmetry": "Bg", "relative_intensity": null, "raman_active": true, "kinetic_energy": "Se 100%", "motion": "turns B₂Se₄ groups"}, {"frequency_cm-1": 48, "symmetry": "Bu (⊥ b)", "relative_intensity": 2, "raman_active": false, "kinetic_energy": "Ag 79%, Se 20%"}, {"frequency_cm-1": 61, "symmetry": "Bu (⊥ b)", "relative_intensity": 0, "raman_active": false, "kinetic_energy": "Se 79%, Ag 19%", "motion": "bends B₂Se₄ groups"}, {"frequency_cm-1": 91, "symmetry": "Au (∥ b)", "relative_intensity": 0, "raman_active": false, "kinetic_energy": "Se 63%, Ag 32%", "motion": "bends B₂Se₄ groups"}, {"frequency_cm-1": 96, "symmetry": "Ag", "relative_intensity": null, "raman_active": true, "kinetic_energy": "Se 97%", "motion": "turns B₂Se₄ groups"}, {"frequency_cm-1": 106, "symmetry": "Bg", "relative_intensity": null, "raman_active": true, "kinetic_energy": "Se 95%", "motion": "turns B₂Se₄ groups"}, {"frequency_cm-1": 165, "symmetry": "Ag", "relative_intensity": null, "raman_active": true, "kinetic_energy": "Se 95%", "motion": "bends B₂Se₄ groups"}, {"frequency_cm-1": 181, "symmetry": "Bu (⊥ b)", "relative_intensity": 1, "raman_active": false, "kinetic_energy": "Ag 65%, Se 35%", "motion": "stretches Ag–Se"}, {"frequency_cm-1": 191, "symmetry": "Bg", "relative_intensity": null, "raman_active": true, "kinetic_energy": "Se 99%", "motion": "bends B₂Se₄ groups"}, {"frequency_cm-1": 211, "symmetry": "Au (∥ b)", "relative_intensity": 1, "raman_active": false, "kinetic_energy": "Se 56%, Ag 44%", "motion": "stretches Ag–Se"}, {"frequency_cm-1": 239, "symmetry": "Bu (⊥ b)", "relative_intensity": 0, "raman_active": false, "kinetic_energy": "Se 96%", "motion": "stretches B–Se"}, {"frequency_cm-1": 279, "symmetry": "Ag", "relative_intensity": null, "raman_active": true, "kinetic_energy": "Se 94%", "motion": "stretches B–Se symmetrically"}, {"frequency_cm-1": 345, "symmetry": "Ag", "relative_intensity": null, "raman_active": true, "kinetic_energy": "B 92%", "motion": "bends B₂Se₄ groups"}, {"frequency_cm-1": 357, "symmetry": "Bu (⊥ b)", "relative_intensity": 0, "raman_active": false, "kinetic_energy": "B 91%", "motion": "bends B₂Se₄ groups"}, {"frequency_cm-1": 594, "symmetry": "Bg", "relative_intensity": null, "raman_active": true, "kinetic_energy": "B 95%", "motion": "stretches B–Se antisymmetrically"}, {"frequency_cm-1": 739, "symmetry": "Au (∥ b)", "relative_intensity": 5, "raman_active": false, "kinetic_energy": "B 90%", "motion": "stretches B–Se"}, {"frequency_cm-1": 771, "symmetry": "Bu (⊥ b)", "relative_intensity": 100, "raman_active": false, "kinetic_energy": "B 93%", "motion": "stretches B–Se"}, {"frequency_cm-1": 858, "symmetry": "Ag", "relative_intensity": null, "raman_active": true, "kinetic_energy": "B 95%", "motion": "stretches B–Se symmetrically"}]}, "ground_state": {"method": "r²SCAN+rVV10", "program": "dft", "energy_above_hull_meV_per_atom": 124, "magnetic_order": "none"}, "notes_on_the_results": {"notes": ["The Born charges, as means over directions and each element's atoms, are 1.01 for Ag, 1.20 for B and −1.11 for Se. A line's dipole needn't follow from the mean Born charges, since their principal values run from 0.44 to 1.48 for Ag, from −0.14 to 3.07 for B and from −2.26 to −0.16 for Se.", "The remaining notes are on the crystal's structure and ground state.", "The crystal's relaxation began in space group P1 with 8 atoms in the primitive cell, and ended within 0.03 Å of the higher symmetry of space group C2/m.", "Another structure of this formula, one built by analogy with a form of CuBSe₂, in space group I-42d, lies 78 meV per atom below the crystal."]}, "run_times": {"this_property": ["r²SCAN+rVV10 finite-difference Γ-point phonons with their ground state, 2 runs (8 atoms): 4.4 min (128 k-points) and 19 min (504 k-points) on 16 vCPUs (Intel Xeon).", "r²SCAN DFPT permittivity and Born charges with their ground state (8 atoms, 128 k-points, further k-points of its own for the field's response): 71 s on 16 vCPUs (Intel Xeon).", "Together these used 6.5 vCPU-hours."]}}